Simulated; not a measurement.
{"formula": "Ba3GaBi3", "space_group": "Cmce", "property": "Bader charges", "method": {"name": "r²SCAN+rVV10, with Bader's analysis of the density", "program": "our DFT code", "known_error": "In our tests on over 100 crystals, our DFT code's and VASP's mean charges of an element differed by 0.01 e in the median, and by about 0.3 e at most, in perchlorates, where our DFT code's match a calculation with all the electrons."}, "notes": ["Sites are numbered by element in the order of the structure's list, and are given only where an element's atoms differ by 0.05 e or more.", "A Bader charge is not an oxidation state: in a salt it's usually smaller, and in an alloy it also counts how the atoms share the space.", "Our own script averages the atoms' charges, and gives any maximum of the density on a bond between two like atoms of a non-metal or metalloid to those atoms.", "The values leave out spin–orbit coupling.", "The remaining notes are on the crystal's structure and ground state.", "The ground state's band edges weren't searched for again with spin–orbit coupling, so its gap with that may be too wide. The ground state's two gaps alone don't show whether spin–orbit coupling has inverted the bands.", "Without spin–orbit coupling, the gap in r²SCAN+rVV10 of a compound of Pb, Bi or Po can be far wider than the real one, as it is in PbTe and Bi₂Te₃."], "values": {"mean_charges_e": {"Ba": 1.29, "Ga": 0.05, "Bi": -1.3}, "charges_of_unlike_sites_e": {"Bi1": -1.12, "Bi2": -1.4}, "mean_basin_volumes_Å3": {"Ba": 31.7, "Ga": 20.4, "Bi": 55.0}}, "structure": {"cell": {"a": 21.532, "b": 7.276, "c": 14.325}, "sites": [["Ba", "8f", 0, 0.197, 0.1421], ["Ba", "16g", 0.1729, 0.2031, 0.873], ["Ga", "8d", 0.413, 0, 0], ["Bi", "8f", 0, 0.2044, 0.394], ["Bi", "16g", 0.1607, 0.2079, 0.6225]], "relaxed_in": "r²SCAN+rVV10", "starting_structure": "a calculated one from the Alexandria database"}, "ground_state": {"method": "r²SCAN+rVV10", "program": "our DFT code", "energy_above_hull_meV_per_atom": 0, "magnetic_order": "none"}, "run_times": {"this_property": ["Our DFT code, r²SCAN+rVV10 single point with Bader charges (28 atoms, 45 k-points): 41 s on 16 vCPUs (AMD EPYC)."]}}